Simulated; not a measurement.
{"formula": "YCuZn", "space_group": "C2/m", "property": "orbital make-up of the electronic states", "method": {"name": "r²SCAN, with Löwdin's projections of the states", "program": "our DFT code", "known_error": "In our tests on 61 crystals, our DFT code and VASP agreed within 0.05 eV on a centre and 1 point on a share nine times in ten, but another choice of orbitals often changes a share by 10 to 60% of itself, and typically moves a centre by 0.1 eV, or by 0.3 for an early metal's d and 0.7 for a metal's p."}, "notes": ["Our DFT code projects the states on free atoms' orbitals, made orthogonal by Löwdin's method, and our own script averages over energy, so counts and shares are approximate.", "A shell's centre is the mean energy of the middle 80% of its filled states, over all its element's atoms, and its marks are the means around their 10% and 90% points. Its count includes its share of the bonds, so a formally empty shell has one too.", "In our tests against measurement (in arXiv:1505.05245 and arXiv:2007.11150), r²SCAN put the d states of Zn and Cd 1.6 to 3.2 eV too high.", "Energies are from the Fermi level, and states are counted down to −12 eV, or −17 for Y 4d and Zn 3d. A shell may have gaps between its marks, so its centre is a mean and needn't be a level. Weight in a distant band can pull a mark far out, and the centre too.", "Densities of states are of both spins, and are converged to about 5%, except beside narrow peaks and in dips. Those at the Fermi level are averaged over about 0.1 eV, so beside a steep edge they take in its tail.", "The d shell of Y is wide enough to take in part of the neighbours' states, so its weight in the filled states and at the Fermi level can be too high."], "caution": "Some of these results are doubtful; see the notes after them.", "structure": {"cell": {"a": 9.69, "b": 4.35, "c": 6.935, "beta": 130.47}, "sites": [["Y", "4i", 0.0487, 0, 0.2981], ["Cu", "4i", 0.3417, 0, 0.2914], ["Zn", "4i", 0.3289, 0, 0.8911]], "relaxed_in": "r²SCAN", "starting_structure": "a calculated one from the Alexandria database"}, "values": {"filled_shells": {"Y 4d": {"electrons_per_atom": 2.5, "centre_eV": -2.08, "lower_mark_eV": -5.3, "upper_mark_eV": -0.2}, "Cu 3d": {"electrons_per_atom": 9.7, "centre_eV": -3.22, "lower_mark_eV": -3.8, "upper_mark_eV": -2.6}, "Zn 3d": {"electrons_per_atom": 9.9, "centre_eV": -7.32, "lower_mark_eV": -7.6, "upper_mark_eV": -7.1}}, "states_at_the_fermi_level_per_eV_per_atom": 0.58, "mean_states_per_eV_per_atom_in_ranges_from_the_fermi_level": {"−1.5 to 0 eV": 0.51, "−0.3 to 0 eV": 0.63, "0 to 0.3 eV": 0.57, "0 to 1.5 eV": 0.63}, "shares_at_the_fermi_level_percent": {"Y 4d": 54, "Cu 3d": 5, "Zn 3d": 1, "the rest": 41}, "states_at_the_fermi_level_per_eV_per_atom_of_its_element": {"Y 4d": 0.93, "Cu 3d": 0.08, "Zn 3d": 0.009}}, "ground_state": {"method": "r²SCAN", "program": "our DFT code", "energy_above_hull_meV_per_atom": 6, "magnetic_order": "none"}, "notes_on_the_results": {"notes": ["Within 1.5 eV of the Fermi level the density of states, per eV and atom and averaged over about 0.1 eV, is highest (0.85) at +1.05 eV. Within 1.5 eV of the Fermi level it is lowest (0.28) at the lower end of that range.", "The rest of the states lies in shells that aren't named, such as most elements' outer s, or in no orbital, as between the atoms. At the Fermi level it is so large that the named shells are a poor description. Most metals' empty p shells aren't projected on, so their neighbours' counts and shares take in part of that weight."]}, "run_times": {"this_property": ["Our DFT code, r²SCAN single point with density of states (6 atoms, 10×10×10 k-mesh, 18×18×18 k-mesh for the density of states): 45 s on 16 vCPUs (AMD EPYC)."]}}